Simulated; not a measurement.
{"formula": "LaCu2GaAl", "space_group": "P4/nmm", "property": "orbital make-up of the electronic states", "method": {"name": "r²SCAN, with Löwdin's projections of the states", "program": "our DFT code", "known_error": "In our tests on 61 crystals, our DFT code and VASP agreed within 0.05 eV on a centre and 1 point on a share nine times in ten, but another choice of orbitals often changes a share by 10 to 60% of itself, and typically moves a centre by 0.1 eV, or by 0.3 for an early metal's d and 0.7 for a metal's p."}, "notes": ["Our DFT code projects the states on free atoms' orbitals, made orthogonal by Löwdin's method, and our own script averages over energy, so counts and shares are approximate.", "A shell's centre is the mean energy of the middle 80% of its filled states, over all its element's atoms, and its marks are the means around their 10% and 90% points. Its count includes its share of the bonds, so a formally empty shell has one too.", "Energies are from the Fermi level, and states are counted down to −12 eV, or −17 for La 5d, Ga 4s, Ga 4p and Al 3p. A shell may have gaps between its marks, so its centre is a mean and needn't be a level. Weight in a distant band can pull a mark far out, and the centre too.", "Densities of states are of both spins, and are converged to about 5%, except beside narrow peaks and in dips. Those at the Fermi level are averaged over about 0.1 eV, so beside a steep edge they take in its tail.", "The rest of the states lies in shells that aren't named, such as most elements' outer s, or in no orbital, as between the atoms. Most metals' empty p shells aren't projected on, so their neighbours' counts and shares take in part of that weight.", "The d shell of La is wide enough to take in part of the neighbours' states, so its weight in the filled states and at the Fermi level can be too high.", "The f shell of La is empty in the free atom, so its count is mixed in from other states, and its weight in the filled states and at the Fermi level depends much on the projection."], "values": {"filled_shells": {"La 5d": {"electrons_per_atom": 2.3, "centre_eV": -2.17, "lower_mark_eV": -6.1, "upper_mark_eV": -0.2}, "La 4f": {"electrons_per_atom": 0.1, "centre_eV": -1.7, "lower_mark_eV": -4.4, "upper_mark_eV": -0.2}, "Cu 3d": {"electrons_per_atom": 9.7, "centre_eV": -3.27, "lower_mark_eV": -3.9, "upper_mark_eV": -2.6}, "Ga 4s": {"electrons_per_atom": 1.2, "centre_eV": -6.19, "lower_mark_eV": -8.8, "upper_mark_eV": -1.9}, "Ga 4p": {"electrons_per_atom": 2.3, "centre_eV": -2.76, "lower_mark_eV": -8.0, "upper_mark_eV": -0.4}, "Al 3p": {"electrons_per_atom": 2.5, "centre_eV": -2.23, "lower_mark_eV": -6.3, "upper_mark_eV": -0.3}}, "states_at_the_fermi_level_per_eV_per_atom": 0.65, "mean_states_per_eV_per_atom_in_ranges_from_the_fermi_level": {"−1.5 to 0 eV": 0.57, "−0.3 to 0 eV": 0.72, "0 to 0.3 eV": 0.51, "0 to 1.5 eV": 0.36}, "shares_at_the_fermi_level_percent": {"La 5d": 38, "Al 3p": 24, "Ga 4p": 16, "Cu 3d": 9, "La 4f": 3, "Ga 4s": 1, "the rest": 10}, "states_at_the_fermi_level_per_eV_per_atom_of_its_element": {"La 5d": 1.23, "La 4f": 0.087, "Cu 3d": 0.15, "Ga 4s": 0.04, "Ga 4p": 0.51, "Al 3p": 0.78}}, "structure": {"origin_choice": 2, "cell": {"a": 4.317, "c": 9.968}, "sites": [["La", "2c", 0.25, 0.25, 0.2509], ["Cu", "2a", 0.75, 0.25, 0], ["Cu", "2c", 0.25, 0.25, 0.6286], ["Ga", "2b", 0.75, 0.25, 0.5], ["Al", "2c", 0.25, 0.25, 0.8784]], "relaxed_in": "r²SCAN", "starting_structure": "a calculated one from the Open Quantum Materials Database"}, "ground_state": {"method": "r²SCAN", "program": "our DFT code", "energy_above_hull_meV_per_atom": 71, "magnetic_order": "none"}, "notes_on_the_results": {"notes": ["Within 1.5 eV of the Fermi level the density of states, per eV and atom and averaged over about 0.1 eV, is highest (0.75) at −0.30 eV. It stays above half of that from −2.18 to +0.53 eV, which reaches beyond those 1.5 eV. Within 1.5 eV of the Fermi level it is lowest (0.20) at +1.45 eV."]}, "run_times": {"this_property": ["Our DFT code, r²SCAN single point with density of states (10 atoms, 256 k-points, 1,575-point k-mesh for the density of states): 17 s on 16 vCPUs (AMD EPYC)."]}}